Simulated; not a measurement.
{"formula": "Cs3PaSe3", "space_group": "C2/m", "property": "electric field gradients and quadrupole couplings", "method": {"name": "r²SCAN+rVV10", "program": "dft", "known_error": "In our tests on 74 crystals, none a known magnet or with a U, 83 quadrupole couplings lay typically 10% from the measured ones, but small ones can be far off, and in four salts with nearly degenerate d orbitals Fe's Mössbauer splittings were mostly 1.6 to 3 times too large."}, "notes": ["The gradients are for atoms at rest. Vzz is the tensor's principal value of largest size. A coupling is the size of eQVzz/h, for the isotope's tabulated quadrupole moment Q (Stone, IAEA, INDC(NDS)-0833, 2021). A site's number counts its element's sites in the structure's order.", "Spin–orbit coupling is left out, which can move the gradients at and beside Pa. In our tests it moved some heavy elements' by next to nothing, and Bi's in Bi₂Se₃ by over half.", "The gradients are those of the magnetic state, whose order, uneven filling of the orbitals or slight distortion can give a site a gradient or an asymmetry that the structure's symmetry forbids. Where it makes a site's atoms differ, the largest is given. An NQR line leaves out the hyperfine field of that order, which would split it.", "The remaining notes are on the crystal's structure and ground state.", "Few compounds of Pa have been made, so a missing competing phase is likelier than usual.", "A partly filled 5f shell has several states in r²SCAN, and a calculation can end in one that is up to 0.1 eV per atom above the lowest, with another gap and another ranking of the magnetic orders.", "r²SCAN puts the filled 5f levels of protactinium too high and the empty ones too low, so the real gap may be much wider than r²SCAN's.", "r²SCAN+rVV10 can choose the wrong magnetic order, or give one to a crystal that really has none."], "caution": "Some of these results are doubtful; see the notes after them.", "values": {"sites": {"Cs1": {"Vzz_1e21_V_per_m2": -5.37, "asymmetry": 0.35, "Vzz_axis": "along c", "isotope": "133Cs", "quadrupole_coupling_size_MHz": 0.446, "highest_NQR_line_MHz": 0.094}, "Cs2": {"Vzz_1e21_V_per_m2": -3.26, "asymmetry": 0.23, "Vzz_axis": "at 45° to its shortest bond (to Se)", "isotope": "133Cs", "quadrupole_coupling_size_MHz": 0.27, "highest_NQR_line_MHz": 0.058}, "Cs3": {"Vzz_1e21_V_per_m2": 2.49, "asymmetry": 0.87, "Vzz_axis": "along b", "isotope": "133Cs", "quadrupole_coupling_size_MHz": 0.207, "highest_NQR_line_MHz": 0.041}, "Pa": {"Vzz_1e21_V_per_m2": null}, "Se1": {"Vzz_1e21_V_per_m2": 3.28, "asymmetry": 0.51}, "Se2": {"Vzz_1e21_V_per_m2": 4.06, "asymmetry": 0.89}}}, "structure": {"cell": {"a": 9.47, "b": 13.734, "c": 9.57, "beta": 108.58}, "sites": [["Cs", "4g", 0, 0.1664, 0], ["Cs", "4h", 0, 0.303, 0.5], ["Cs", "4i", 0.392, 0, 0.1237], ["Pa", "4i", 0.1145, 0, 0.619], ["Se", "4i", 0.1752, 0, 0.3455], ["Se", "8j", 0.2234, 0.3507, 0.2121]], "relaxed_in": "r²SCAN+rVV10", "starting_structure": "a calculated one from the Alexandria database"}, "ground_state": {"method": "r²SCAN+rVV10", "program": "dft", "energy_above_hull_meV_per_atom": 98, "magnetic_order": "ferromagnetic", "kind_of_order_is_decided_in_this_method": false}, "notes_on_the_results": {"notes": ["In 10²¹ V/m², Vzz comes out as +12.5 (asymmetry 0.38) at Pa. That isn't given as a value, since the f shell may be partly filled, and this calculation can't be relied on for which of its orbitals are filled.", "Where the asymmetry is near 1, Vzz's sign and axis say little.", "The remaining notes are on the crystal's structure and ground state.", "The ground state's moments on protactinium are the spins alone, without the orbital moments that spin–orbit coupling brings. The real moments on protactinium, and their order, may be quite different, or they may vanish.", "The magnetic order is undecided, since the lowest states are too close to rank with confidence.", "The gap depends on the order: in r²SCAN+rVV10 and on the same k-points, another state, with opposed spins and no net moment, has a gap that is 0.09 eV wider."]}, "run_times": {"this_property": ["r²SCAN+rVV10 single point with electric field gradients (14 atoms, 84 k-points, spin-polarised): 55 s on 16 vCPUs (Intel Xeon)."]}}